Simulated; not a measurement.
{"formula": "NaPrO2", "space_group": "I4_1/amd", "property": "point defect", "of": {"defect": "interstitial O"}, "method": {"name": "HSE06 supercell at one k-point, with the atoms held where r²SCAN left them after a search in PBEsol, and corrected for its size", "program": "VASP 6.6.1, with our DFT code for the band gap and the permittivities, and pydefect 0.10.1 for the correction"}, "notes": ["Charges from +2 to −2 were calculated, in a supercell of 64 atoms whose images lie 9.6 Å apart. There, at one mean-value k-point, away from Γ, VASP relaxed 13 defect structures with PBEsol, and then, with r²SCAN, the best at each charge that the defect held. A relaxation stops, often at its first step in the second functional, once it is predicted to gain under 4 meV more in the first or 8 meV in the second, and that gain is counted. One that runs out of steps may have up to 50 meV left. The size correction (after Kumagai and Oba) uses a static permittivity of 14 to 27 by axis.", "Only its likeliest places were calculated, so a lower one may have been missed.", "The remaining notes are on the crystal's structure and ground state.", "Pr is calculated as trivalent, with its 4f electrons held in the core, so their moment and levels are left out. Its PAW file is pslibrary's, regenerated with an added f projector that was set by agreement with VASP.", "Pr's filled 4f level can really lie above the anions' bands, and narrow the gap greatly.", "The gap in r²SCAN is usually too narrow, unless a real 4f level lies inside it."], "caution": "Some of these results are doubtful; see the notes after them.", "values": {"stable_charges": null, "transition_levels": null}, "structure": {"origin_choice": 2, "cell": {"a": 4.784, "c": 11.135}, "sites": [["Na", "4a", 0, 0.75, 0.125], ["Pr", "4b", 0, 0.25, 0.375], ["O", "8e", 0, 0.25, 0.156]], "relaxed_in": "r²SCAN", "starting_structure": "a calculated one from the Materials Project"}, "ground_state": {"method": "r²SCAN", "program": "our DFT code", "energy_above_hull_meV_per_atom": 0, "magnetic_order_without_4f_moments": "none"}, "notes_on_the_results": {"notes": ["VASP then ran HSE06 on five of the defect's structures and on the perfect cell, with the atoms held. Those are the states that were stable in r²SCAN or might become so, and the hybrid hasn't tested any other charge. The valence-band top is the perfect cell's highest level, moved by r²SCAN's step from its k-point to the true top, and the gap of 4.7 eV is HSE06's by our DFT code. The 4f electrons of Pr are held in the core, so any band edge, level or trapping that they would bring is left out.", "Its levels in HSE06 aren't settled, since not every run finished soundly.", "Counting from the valence-band top, the study from r²SCAN's energies, in the same gap, has (0/−2) at 2.64 eV.", "These further numbers aren't settled. By HSE06's own states, at +2, 0, −1 and −2, (+2/0) lies 0.05 eV above the valence-band top, and (0/−2) lies 1.89 eV below the conduction-band bottom.", "The remaining notes are on the crystal's structure and ground state.", "Learned potentials relaxed some other structures of this formula and put them higher, and DFT didn't calculate them, so one may still be lower."], "on_the_method": {"known_error": "This sort of defect wasn't checked systematically, but donors' levels deeper than 0.1 eV were 0.3 eV from measured ones on average, and anion vacancies' 0.5 eV."}}, "run_times": {"this_property": ["Our DFT code, r²SCAN single point (8 atoms, 75 k-points): 6 s on 4 vCPUs (Intel Xeon).", "Our DFT code, HSE06 single point with band energies (8 atoms, 75 k-points, bands at 2 k-points): 24 s on 16 vCPUs (AMD EPYC).", "Our DFT code, r²SCAN single point with band energies (8 atoms, 147 k-points, bands at 4 k-points): 8 s on 4 vCPUs (Intel Xeon).", "Our DFT code, r²SCAN DFPT Γ-point phonons, permittivity and Born charges with their ground state (8 atoms, 75 k-points, 144-point k-mesh for the field's response in a reduced basis, 384-point k-mesh for the sum of the electric susceptibility): 3.3 min on 4 vCPUs (AMD EPYC).", "pydefect, finite-size charge corrections, 16 runs: 2 to 4 s each on 4 vCPUs, summing to 44 s.", "Its runs, timed or not, include those on the perfect crystal, and the semilocal search for the defect's structures."]}}